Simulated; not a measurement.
{"formula": "AuBr", "space_group": "I4_1/amd", "property": "spin–orbit splittings at the band edges", "method": {"name": "r²SCAN with spin–orbit coupling", "program": "dft", "known_error": "In our tests on 11 semiconductors with no atom heavier than tellurium, r²SCAN's split-off energies were typically 5% under the measured ones (in Carrier and Wei, arXiv:cond-mat/0403409), while its gaps are usually too narrow, and its spin splittings have had only one test against measurement (Sakano et al., arXiv:1205.3005)."}, "notes": ["The bands, and so the gap, were made self-consistent with spin–orbit coupling, with no atom moved.", "The crystal has an inversion, which with time reversal keeps every level twofold, so no band's spins are split.", "The remaining notes are on the crystal's structure and ground state.", "A real form can lie above another if it is made at high pressure or temperature. DFT can also misrank two forms, as r²SCAN puts rutile above anatase, and hcp Co above bcc.", "In our tests on compounds of Rh, Ir, Pd, Pt or Au with oxygen or a halogen, the gap in r²SCAN+rVV10 was typically 30 to 50% narrower than HSE06's, which may itself be too wide.", "With spin–orbit coupling a gap in r²SCAN+rVV10 is usually too narrow, so it needn't be nearer the real one than the gap without."], "caution": "Some of these results are doubtful; see the notes after them.", "structure": {"origin_choice": 2, "cell": {"a": 6.946, "c": 9.143}, "sites": [["Au", "8c", 0, 0, 0], ["Br", "8e", 0, 0.25, 0.1848]], "relaxed_in": "r²SCAN+rVV10", "starting_structure": "a measured one from the Crystallography Open Database"}, "values": {"r²SCAN_gap_without_the_coupling_eV": 2.06, "r²SCAN_gap_with_the_coupling_eV": 1.73, "valence_top_at": "Γ", "conduction_bottom_at": "Γ", "valence_spin_splitting_meV": 0, "valence_spin_splitting_coefficient_α_eV_Å": 0, "conduction_spin_splitting_meV": 0, "conduction_spin_splitting_coefficient_α_eV_Å": 0}, "ground_state": {"method": "r²SCAN+rVV10", "program": "dft", "energy_above_hull_meV_per_atom": 34, "magnetic_order": "none"}, "notes_on_the_results": {"notes": ["Without the coupling, the valence edge at Γ has three levels within 551 meV. With it, the second pair of levels there lies 499 meV lower than the first, and the third 911 meV lower. The closest fit to one threefold level has a split-off energy of 531 meV. That doesn't count as a value, since levels so far apart may be unrelated, and fit by chance.", "Without the coupling, the conduction edge isn't a threefold level that lies clear of the other bands, so it gets no split-off energy.", "The remaining notes are on the crystal's structure and ground state.", "Another structure of this formula, a measured one (COD 1510610) in space group P4_2/ncm, lies 25 meV per atom below the crystal."]}, "run_times": {"this_property": ["r²SCAN single point, 2 runs (8 atoms): 7 s (75 k-points) and 10 s (192 k-points) on 4 vCPUs (AMD EPYC).", "r²SCAN single point with band energies, 2 runs (8 atoms, 75 k-points): 6 s (bands at 3 k-points) and 9 s (bands at 34 k-points) on 4 vCPUs (AMD EPYC).", "r²SCAN+SOC single point with band energies (8 atoms, 75 k-points, with a search for the band edges over many further k-points): 8 s on 16 vCPUs (AMD EPYC).", "Together these used 4.3 vCPU-minutes."]}}